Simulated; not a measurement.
{"formula": "Sr2RhPd3Ge4", "space_group": "P-4m2", "property": "orbital make-up of the electronic states", "method": {"name": "r²SCAN, with Löwdin's projections of the states", "program": "our DFT code", "known_error": "In our tests on 61 crystals, our DFT code and VASP agreed within 0.05 eV on a centre and 1 point on a share nine times in ten, but another choice of orbitals often changes a share by 10 to 60% of itself, and typically moves a centre by 0.1 eV, or by 0.3 for an early metal's d and 0.7 for a metal's p."}, "notes": ["Our DFT code projects the states on free atoms' orbitals, made orthogonal by Löwdin's method, and our own script averages over energy, so counts and shares are approximate.", "A shell's centre is the mean energy of the middle 80% of its filled states, over all its element's atoms, and its marks are the means around their 10% and 90% points. Its count includes its share of the bonds, so a formally empty shell has one too.", "Energies are from the Fermi level, and states are counted down to −12 eV, or −17 for Ge 4s and Ge 4p. A shell may have gaps between its marks, so its centre is a mean and needn't be a level. Weight in a distant band can pull a mark far out, and the centre too.", "Densities of states are of both spins, and are converged to about 5%, except beside narrow peaks and in dips. Those at the Fermi level are averaged over about 0.1 eV, so beside a steep edge they take in its tail.", "The rest of the states lies in shells that aren't named, such as most elements' outer s, or in no orbital, as between the atoms. Most metals' empty p shells aren't projected on, so their neighbours' counts and shares take in part of that weight.", "The empty d shell of Sr is projected on for the shares, and not for the counts.", "The d shell of Sr is wide enough to take in part of the neighbours' states, so its weight at the Fermi level can be too high."], "values": {"filled_shells": {"Rh 4d": {"electrons_per_atom": 8.4, "centre_eV": -2.7, "lower_mark_eV": -4.6, "upper_mark_eV": -1.2}, "Pd 4d": {"electrons_per_atom": 9.3, "centre_eV": -3.63, "lower_mark_eV": -5.0, "upper_mark_eV": -2.0}, "Ge 4s": {"electrons_per_atom": 1.5, "centre_eV": -8.73, "lower_mark_eV": -10.4, "upper_mark_eV": -2.6}, "Ge 4p": {"electrons_per_atom": 3.0, "centre_eV": -3.16, "lower_mark_eV": -5.6, "upper_mark_eV": -0.5}}, "states_at_the_fermi_level_per_eV_per_atom": 0.55, "mean_states_per_eV_per_atom_in_ranges_from_the_fermi_level": {"−1.5 to 0 eV": 0.46, "−0.3 to 0 eV": 0.51, "0 to 0.3 eV": 0.51, "0 to 1.5 eV": 0.43}, "shares_at_the_fermi_level_percent": {"Ge 4p": 38, "Pd 4d": 18, "Rh 4d": 18, "Sr 4d": 15, "Ge 4s": 3, "the rest": 7}, "states_at_the_fermi_level_per_eV_per_atom_of_its_element": {"Sr 4d": 0.42, "Rh 4d": 0.99, "Pd 4d": 0.33, "Ge 4s": 0.046, "Ge 4p": 0.52}}, "structure": {"cell": {"a": 4.305, "c": 10.513}, "sites": [["Sr", "2g", 0, 0.5, 0.2531], ["Rh", "1a", 0, 0, 0], ["Pd", "1b", 0.5, 0.5, 0], ["Pd", "2g", 0, 0.5, 0.6314], ["Ge", "1c", 0.5, 0.5, 0.5], ["Ge", "1d", 0, 0, 0.5], ["Ge", "2g", 0, 0.5, 0.8774]], "relaxed_in": "r²SCAN", "starting_structure": "a calculated one from the Alexandria database"}, "ground_state": {"method": "r²SCAN", "program": "our DFT code", "energy_above_hull_meV_per_atom": 42, "magnetic_order": "none"}, "notes_on_the_results": {"notes": ["Within 1.5 eV of the Fermi level the density of states, per eV and atom and averaged over about 0.1 eV, is highest (0.55) at −0.05 eV. Within 1.5 eV of the Fermi level it is lowest (0.27) at +1.45 eV."]}, "run_times": {"this_property": ["Our DFT code, r²SCAN single point with density of states, 2 runs (10 atoms, 256 k-points, 1,575-point k-mesh for the density of states): 28 s each on 16 vCPUs (AMD EPYC).", "Of these, the runs added for the analysis of the shells (methods run: r²SCAN) used 7.5 vCPU-minutes.", "Of these, the runs added for the analysis of the Fermi level (methods run: r²SCAN) used 7.5 vCPU-minutes.", "A calculation may also rest on runs that weren't added for it."]}}